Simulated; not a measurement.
{"formula": "RbNbO(AsO4)Cl", "space_group": "P4/nmm", "property": "spin–orbit splittings at the band edges", "method": {"name": "r²SCAN with spin–orbit coupling", "program": "dft", "known_error": "In our tests on 11 semiconductors with no atom heavier than tellurium, r²SCAN's split-off energies were typically 5% under the measured ones (in Carrier and Wei, arXiv:cond-mat/0403409), while its gaps are usually too narrow, and its spin splittings have had only one test against measurement (Sakano et al., arXiv:1205.3005)."}, "notes": ["The bands, and so the gap, were made self-consistent with spin–orbit coupling, with no atom moved.", "The crystal has an inversion, which with time reversal keeps every level twofold, so no band's spins are split.", "Coordinates of k are in the reciprocal axes of the conventional cell.", "The remaining notes are on the crystal's structure and ground state.", "In a wide-gap oxide of Ti, V, Nb, Ta, Mo or W, the gap in r²SCAN is typically 0 to 15% below the measured edge of absorption, by our tests."], "structure": {"origin_choice": 2, "cell": {"a": 6.685, "c": 7.773}, "sites": [["Rb", "2a", 0.75, 0.25, 0], ["Nb", "2c", 0.25, 0.25, 0.4003], ["As", "2b", 0.75, 0.25, 0.5], ["O", "2c", 0.25, 0.25, 0.6199], ["O", "8i", 0.25, 0.5523, 0.3658], ["Cl", "2c", 0.25, 0.25, 0.0556]], "relaxed_in": "r²SCAN", "starting_structure": "a calculated one from the Materials Project"}, "values": {"r²SCAN_gap_without_the_coupling_eV": 3.75, "r²SCAN_gap_with_the_coupling_eV": 3.74, "valence_top_at": "near k = (0.17, 0.08, 0)", "conduction_bottom_at": "M", "valence_spin_splitting_meV": 0, "valence_spin_splitting_coefficient_α_eV_Å": 0, "conduction_spin_splitting_meV": 0, "conduction_spin_splitting_coefficient_α_eV_Å": 0}, "ground_state": {"method": "r²SCAN", "program": "dft", "energy_above_hull_meV_per_atom": 10, "magnetic_order": "none"}, "notes_on_the_results": {"notes": ["Without the coupling, neither edge is a threefold level that lies clear of the other bands, so no split-off energy is given."]}, "run_times": {"this_property": ["r²SCAN+SOC single point with band energies (18 atoms, 36 k-points, with a search for the band edges over many further k-points): 13 s on 16 vCPUs (AMD EPYC)."]}}